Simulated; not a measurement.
{"formula": "ZnInGaTe2S2", "space_group": "P1", "property": "orbital make-up of the electronic states", "method": {"name": "r²SCAN+rVV10, with Löwdin's projections of the states", "program": "our DFT code", "known_error": "In our tests on 61 crystals, our DFT code and VASP agreed within 0.05 eV on a centre and 1 point on a share nine times in ten, but another choice of orbitals often changes a share by 10 to 60% of itself, and typically moves a centre by 0.1 eV, or by 0.3 for an early metal's d and 0.7 for a metal's p."}, "notes": ["Our DFT code projects the states on free atoms' orbitals, made orthogonal by Löwdin's method, and our own script averages over energy, so counts and shares are approximate.", "A shell's centre is the mean energy of the middle 80% of its filled states, over all its element's atoms, and its marks are the means around their 10% and 90% points. Its count includes its share of the bonds, so a formally empty shell has one too.", "In our tests against measurement (in arXiv:1505.05245 and arXiv:2007.11150), r²SCAN put the d states of Zn and Cd 1.6 to 3.2 eV too high.", "Energies are from the valence-band top, and states are counted down to −17 eV. A shell may have gaps between its marks, so its centre is a mean and needn't be a level. Weight in a distant band can pull a mark far out, and the centre too.", "The shares of the highest filled and the lowest empty state are means over any states that are degenerate with them. Those within 0.3 eV can differ, since a flatter band nearby can outweigh that state.", "The rest of the states lies in shells that aren't named, such as most elements' outer s, or in no orbital, as between the atoms. Most metals' empty p shells aren't projected on, so their neighbours' counts and shares take in part of that weight.", "These states are calculated without spin–orbit coupling, which would split In 5p and Te 5p.", "The remaining notes are on the crystal's structure and ground state.", "The gap in r²SCAN+rVV10 is typically 20 to 30% too narrow, by our tests."], "values": {"filled_shells": {"Zn 3d": {"electrons_per_atom": 10.0, "centre_eV": -6.65, "lower_mark_eV": -6.9, "upper_mark_eV": -6.1}, "In 5s": {"electrons_per_atom": 1.0, "centre_eV": -6.1, "lower_mark_eV": -12.1, "upper_mark_eV": -3.2}, "In 5p": {"electrons_per_atom": 1.6, "centre_eV": null, "lower_mark_eV": null, "upper_mark_eV": -1.3}, "Ga 4s": {"electrons_per_atom": 1.0, "centre_eV": -7.3, "lower_mark_eV": -13.0, "upper_mark_eV": -4.1}, "Ga 4p": {"electrons_per_atom": 1.8, "centre_eV": null, "lower_mark_eV": null, "upper_mark_eV": -1.6}, "Te 5s": {"electrons_per_atom": 1.7, "centre_eV": -10.59, "lower_mark_eV": -11.3, "upper_mark_eV": -6.1}, "Te 5p": {"electrons_per_atom": 4.4, "centre_eV": -2.03, "lower_mark_eV": -5.0, "upper_mark_eV": -0.4}, "S 3p": {"electrons_per_atom": 4.8, "centre_eV": -2.91, "lower_mark_eV": -5.9, "upper_mark_eV": -1.0}}, "shares_within_0.3_eV_of_the_valence_band_top_percent": {"Te 5p": 72, "S 3p": 16, "In 5p": 3, "Te 5s": 2, "Ga 4p": 2, "Zn 3d": 1, "In 5s": 1, "the rest": 4}, "shares_within_0.3_eV_of_the_conduction_band_bottom_percent": {"In 5s": 29, "Te 5p": 18, "S 3p": 12, "Te 5s": 7, "Ga 4s": 5, "In 5p": 2, "Ga 4p": 1, "the rest": 27}, "shares_of_the_highest_filled_state_percent": {"Te 5p": 74, "S 3p": 15, "In 5p": 4, "Te 5s": 2, "Zn 3d": 1, "the rest": 3}, "shares_of_the_lowest_empty_state_percent": {"In 5s": 30, "Te 5p": 15, "S 3p": 10, "Te 5s": 8, "Ga 4s": 6, "In 5p": 1, "Ga 4p": 1, "the rest": 30}}, "structure": {"cell": {"a": 5.712, "b": 5.912, "c": 6.874, "alpha": 113.44, "beta": 114.57, "gamma": 89.9}, "sites": [["Zn", "1a", 0, 0, 0], ["In", "1a", 0.5074, 0.4567, 0.0169], ["Ga", "1a", 0.7213, 0.2232, 0.5088], ["Te", "1a", 0.1101, 0.6049, 0.7201], ["Te", "1a", 0.9221, 0.8673, 0.2942], ["S", "1a", 0.3679, 0.3305, 0.2645], ["S", "1a", 0.6317, 0.0983, 0.7524]], "relaxed_in": "r²SCAN+rVV10", "starting_structure": "a calculated one from the Open Quantum Materials Database"}, "ground_state": {"method": "r²SCAN+rVV10", "program": "our DFT code", "energy_above_hull_meV_per_atom": 61, "magnetic_order": "none"}, "notes_on_the_results": {"notes": ["Part of In 5p lies far down, among the s bands, which pull its lower mark down to −12.4 eV, and can pull its centre too, which comes out at −5.02 eV, so neither is given as a value.", "Part of Ga 4p lies far down, among the s bands, which pull its lower mark down to −12.4 eV, and can pull its centre too, which comes out at −5.42 eV, so neither is given as a value."]}, "run_times": {"this_property": ["Our DFT code, r²SCAN+rVV10 single point with density of states (7 atoms, 5×5×5 k-mesh, 1,210-point k-mesh for the density of states): 56 s on 16 vCPUs (AMD EPYC)."]}}